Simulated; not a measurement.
{"formula": "Ag7Zn2Al3", "space_group": "P2/m", "property": "orbital make-up of the electronic states", "method": {"name": "r²SCAN, with Löwdin's projections of the states", "program": "our DFT code", "known_error": "In our tests on 61 crystals, our DFT code and VASP agreed within 0.05 eV on a centre and 1 point on a share nine times in ten, but another choice of orbitals often changes a share by 10 to 60% of itself, and typically moves a centre by 0.1 eV, or by 0.3 for an early metal's d and 0.7 for a metal's p."}, "notes": ["Our DFT code projects the states on free atoms' orbitals, made orthogonal by Löwdin's method, and our own script averages over energy, so counts and shares are approximate.", "A shell's centre is the mean energy of the middle 80% of its filled states, over all its element's atoms, and its marks are the means around their 10% and 90% points. Its count includes its share of the bonds, so a formally empty shell has one too.", "In our tests against measurement (in arXiv:1505.05245 and arXiv:2007.11150), r²SCAN put the d states of Zn and Cd 1.6 to 3.2 eV too high.", "Energies are from the Fermi level, and states are counted down to −12 eV, or −17 for Zn 3d and Al 3p. A shell may have gaps between its marks, so its centre is a mean and needn't be a level. Weight in a distant band can pull a mark far out, and the centre too.", "Densities of states are of both spins, and are converged to about 5%, except beside narrow peaks and in dips. Those at the Fermi level are averaged over about 0.1 eV, so beside a steep edge they take in its tail."], "caution": "Some of these results are doubtful; see the notes after them.", "values": {"filled_shells": {"Ag 4d": {"electrons_per_atom": 9.8, "centre_eV": -5.37, "lower_mark_eV": -6.7, "upper_mark_eV": -4.0}, "Zn 3d": {"electrons_per_atom": 10.0, "centre_eV": -7.81, "lower_mark_eV": -8.1, "upper_mark_eV": -7.0}, "Al 3p": {"electrons_per_atom": 2.7, "centre_eV": -3.78, "lower_mark_eV": -7.5, "upper_mark_eV": -0.6}}, "states_at_the_fermi_level_per_eV_per_atom": 0.27, "mean_states_per_eV_per_atom_in_ranges_from_the_fermi_level": {"−1.5 to 0 eV": 0.28, "−0.3 to 0 eV": 0.28, "0 to 0.3 eV": 0.26, "0 to 1.5 eV": 0.27}, "shares_at_the_fermi_level_percent": {"Al 3p": 38, "Ag 4d": 10, "the rest": 51}, "states_at_the_fermi_level_per_eV_per_atom_of_its_element": {"Ag 4d": 0.048, "Zn 3d": 0.007, "Al 3p": 0.41}}, "structure": {"cell": {"a": 5.221, "b": 2.839, "c": 13.503, "beta": 96.02}, "sites": [["Ag", "1a", 0, 0, 0], ["Ag", "2m", 0.2905, 0, 0.835], ["Ag", "2n", 0.2264, 0.5, 0.1791], ["Ag", "2n", 0.2492, 0.5, 0.4915], ["Zn", "2n", 0.078, 0.5, 0.6736], ["Al", "1e", 0.5, 0.5, 0], ["Al", "2m", 0.4569, 0, 0.3416]], "relaxed_in": "r²SCAN", "starting_structure": "a calculated one from the Alexandria database"}, "ground_state": {"method": "r²SCAN", "program": "our DFT code", "energy_above_hull_meV_per_atom": 75, "magnetic_order": "none"}, "notes_on_the_results": {"notes": ["Within 1.5 eV of the Fermi level the density of states, per eV and atom and averaged over about 0.1 eV, is highest (0.31) at −1.45 eV. Within 1.5 eV of the Fermi level it is lowest (0.24) at +0.45 eV.", "The rest of the states lies in shells that aren't named, such as most elements' outer s, or in no orbital, as between the atoms. At the Fermi level it is so large that the named shells are a poor description. Most metals' empty p shells aren't projected on, so their neighbours' counts and shares take in part of that weight."]}, "run_times": {"this_property": ["Our DFT code, r²SCAN single point with density of states (12 atoms, 252 k-points, 1,495-point k-mesh for the density of states): 30 s on 16 vCPUs (AMD EPYC)."]}}